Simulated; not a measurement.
{"formula": "C18H20N6O10", "space_group": "C2", "property": "band gap", "method": {"name": "HSE06, without phonons or spin–orbit coupling, but for the values that name the coupling", "program": "dft", "known_error": ""}, "notes": ["Coordinates of k are in the reciprocal axes of the conventional cell."], "structure": {"cell": {"a": 15.534, "b": 4.926, "c": 14.361, "beta": 116.45}, "sites": [["C", "4c", 0.0148, 0, 0.0597], ["C", "4c", 0.0224, 0.7002, 0.7391], ["C", "4c", 0.0288, 0.096, 0.6423], ["C", "4c", 0.0688, 0.1378, 0.3921], ["C", "4c", 0.0751, 0.7371, 0.2961], ["C", "4c", 0.0757, 0.8803, 0.7096], ["C", "4c", 0.1188, 0.9597, 0.3591], ["C", "4c", 0.122, 0.9521, 0.1144], ["C", "4c", 0.179, 0.8578, 0.7486], ["H", "4c", 0.0184, 0.8195, 0.9251], ["H", "4c", 0.0577, 0.5324, 0.7906], ["H", "4c", 0.0703, 0.2331, 0.619], ["H", "4c", 0.0783, 0.2493, 0.9273], ["H", "4c", 0.106, 0.3044, 0.4432], ["H", "4c", 0.1171, 0.5997, 0.2741], ["H", "4c", 0.1452, 0.361, 0.1472], ["H", "4c", 0.2094, 0.3451, 0.893], ["H", "4c", 0.2155, 1.023, 0.7303], ["H", "4c", 0.2378, 0.124, 0.9777], ["O", "4c", 0.0087, 0.2417, 0.9057], ["O", "4c", 0.1562, 0.7269, 0.1143], ["O", "4c", 0.1994, 0.2892, 0.9527], ["O", "4c", 0.2328, 0.3309, 0.6259], ["O", "4c", 0.2463, 0.7317, 0.5723], ["N", "4c", 0.1764, 0.1727, 0.1586], ["N", "4c", 0.2201, 1.0104, 0.3895], ["N", "4c", 0.226, 0.6541, 0.8039]], "relaxed_in": "r²SCAN+rVV10", "starting_structure": "a measured one from the Crystallography Open Database"}, "values": {"band_gap_eV": 2.88, "gap_type": "indirect", "valence_top_at": "zone-boundary point k = (1, 0, −0.5)", "conduction_bottom_at": "zone-boundary point k = (0.5, 0.5, 0)", "least_direct_gap_eV": 3.05, "least_direct_gap_at": "zone-boundary point k = (0.5, 0.5, 0)", "band_gap_with_spin_orbit_eV": 2.88}, "ground_state": {"method": "r²SCAN+rVV10", "program": "dft", "energy_above_hull_meV_per_atom": 353, "band_gap_eV": 2.1, "magnetic_order": "none"}, "notes_on_the_results": {"notes": ["Spin–orbit coupling doesn't change the gap in r²SCAN on this structure, and so is taken not to change HSE06's.", "The remaining notes are on the crystal's structure and ground state.", "Its volume ends 9% smaller and its cell's c ends 6% shorter than in the measured structure from which it began. The calculation leaves out thermal and zero-point expansion."]}, "run_times": {"this_property": ["HSE06 single point with band energies (54 atoms, 25 k-points, bands at 6 k-points): 64 s on 16 vCPUs (Intel Xeon).", "r²SCAN single point, 2 runs (54 atoms): 9 s (25 k-points) and 31 s (120 k-points) on 16 vCPUs (Intel Xeon).", "r²SCAN single point with band energies, 2 runs (54 atoms, 25 k-points): 53 s (bands at 78 k-points) and 60 s (bands at 82 k-points) on 16 vCPUs (Intel Xeon).", "r²SCAN+SOC single point with band energies (54 atoms, 25 k-points, with a search for the band edges over many further k-points): 2.4 min on 16 vCPUs (Intel Xeon).", "Together these used 96 vCPU-minutes.", "Of these, the runs added for a study of the band edges with spin–orbit coupling (methods run: r²SCAN, r²SCAN+SOC) used 79 vCPU-minutes.", "A calculation may also rest on runs that weren't added for it."]}}